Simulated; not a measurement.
{"formula": "C10H10Br4", "space_group": "P2_1/c", "property": "orbital make-up of the electronic states", "method": {"name": "r²SCAN+rVV10, with Löwdin's projections of the states", "program": "our DFT code", "known_error": "In our tests on 61 crystals, our DFT code and VASP agreed within 0.05 eV on a centre and 1 point on a share nine times in ten, but another choice of orbitals often changes a share by 10 to 60% of itself, and typically moves a centre by 0.1 eV, or by 0.3 for an early metal's d and 0.7 for a metal's p."}, "notes": ["Our DFT code projects the states on free atoms' orbitals, made orthogonal by Löwdin's method, and our own script averages over energy, so counts and shares are approximate.", "A shell's centre is the mean energy of the middle 80% of its filled states, over all its element's atoms, and its marks are the means around their 10% and 90% points. Its count includes its share of the bonds, so a formally empty shell has one too.", "Energies are from the valence-band top, and states are counted down to −12 eV, or −17 for C 2p and Br 4p. A shell may have gaps between its marks, so its centre is a mean and needn't be a level. Weight in a distant band can pull a mark far out, and the centre too.", "The shares of the highest filled and the lowest empty state are means over any states that are degenerate with them. Those within 0.3 eV can differ, since a flatter band nearby can outweigh that state.", "The rest of the states lies in shells that aren't named, such as most elements' outer s, or in no orbital, as between the atoms.", "These states are calculated without spin–orbit coupling, which would split Br 4p.", "The remaining notes are on the crystal's structure and ground state.", "In a crystal of molecules, the gap in r²SCAN+rVV10 was typically 35 to 45% narrower than by G₀W₀ in our tests."], "values": {"filled_shells": {"C 2p": {"electrons_per_atom": 3.1, "centre_eV": null, "lower_mark_eV": null, "upper_mark_eV": -1.3}, "H 1s": {"electrons_per_atom": 0.7, "centre_eV": -5.54, "lower_mark_eV": -10.2, "upper_mark_eV": -2.3}, "Br 4p": {"electrons_per_atom": 5.2, "centre_eV": -1.59, "lower_mark_eV": -4.6, "upper_mark_eV": -0.4}}, "shares_within_0.3_eV_of_the_valence_band_top_percent": {"C 2p": 53, "Br 4p": 45, "H 1s": 2, "the rest": 1}, "shares_within_0.3_eV_of_the_conduction_band_bottom_percent": {"C 2p": 61, "Br 4p": 28, "H 1s": 1, "the rest": 10}, "shares_of_the_highest_filled_state_percent": {"C 2p": 52, "Br 4p": 45, "H 1s": 2, "the rest": 1}, "shares_of_the_lowest_empty_state_percent": {"C 2p": 60, "Br 4p": 28, "H 1s": 1, "the rest": 12}}, "structure": {"cell": {"a": 6.783, "b": 9.87, "c": 9.023, "beta": 103.27}, "sites": [["C", "4e", 0.0501, 0.0891, 0.1251], ["C", "4e", 0.1139, 0.1822, 0.2564], ["C", "4e", 0.1471, 0.589, 0.4679], ["C", "4e", 0.1921, 0.5007, 0.5915], ["C", "4e", 0.3117, 0.675, 0.4359], ["H", "4e", -0.0087, 0.232, 0.2939], ["H", "4e", 0.2181, 0.1351, 0.3521], ["H", "4e", 0.3116, 0.6837, 0.3158], ["H", "4e", 0.3443, 0.5006, 0.6636], ["H", "4e", 0.4601, 0.6438, 0.5007], ["Br", "4e", 0.2768, 0.1656, 0.6998], ["Br", "4e", 0.2877, 0.6344, 0.0023]], "relaxed_in": "r²SCAN+rVV10", "starting_structure": "a measured one from the Crystallography Open Database"}, "ground_state": {"method": "r²SCAN+rVV10", "program": "our DFT code", "energy_above_hull_meV_per_atom": 103, "magnetic_order": "none"}, "notes_on_the_results": {"notes": ["Part of C 2p lies far down, among the s bands, which pull its lower mark down to −11.5 eV, and can pull its centre too, which comes out at −5.20 eV, so neither is given as a value."]}, "run_times": {"this_property": ["Our DFT code, r²SCAN+rVV10 single point with density of states (48 atoms, 36 k-points, 378-point k-mesh for the density of states): 67 s on 16 vCPUs (AMD EPYC)."]}}